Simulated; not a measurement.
{"formula": "Ca11Fe2N10", "space_group": "Cm", "property": "band gap", "method": {"name": "HSE06, without phonons or spin–orbit coupling", "program": "dft", "known_error": "In our tests on 44 magnetic insulators of 3d metals, HSE06 missed the measured gap, mostly an edge of absorption, by 0.7 eV on average, and was usually too wide."}, "notes": ["HSE06 can open a false gap in a magnetic chalcogenide, pnictide or intermetallic compound of V, Cr, Fe, Co or Ni that is really a metal, or make a real gap far too wide: in one of our tests three times the measured one.", "Coordinates of k are in the reciprocal axes of the conventional cell.", "The remaining notes are on the crystal's structure and ground state.", "r²SCAN can choose the wrong magnetic order, or give one to a crystal that really has none."], "caution": "The crystal's structure or ground state is in some doubt; see the notes after the results.", "values": {"band_gap_eV": 1.6, "gap_type": "direct", "valence_top_at": "zone-boundary point k = (0, 1, 0)", "conduction_bottom_at": "zone-boundary point k = (0, 1, 0)", "least_direct_gap_eV": 1.6}, "structure": {"cell": {"a": 6.299, "b": 10.379, "c": 12.311, "beta": 94.23}, "sites": [["Ca", "2a", 0, 0, 0], ["Ca", "2a", 0.201, 0, 0.3651], ["Ca", "2a", 0.4272, 0, 0.6211], ["Ca", "4b", 0.0271, 0.1933, 0.6135], ["Ca", "4b", 0.1055, 0.3048, 0.3818], ["Ca", "4b", 0.4068, 0.2082, 0.8672], ["Ca", "4b", 0.4541, 0.1994, 0.1214], ["Fe", "2a", 0.7825, 0, 0.2432], ["Fe", "2a", 0.8398, 0, 0.7507], ["N", "2a", 0.1048, 0, 0.7295], ["N", "2a", 0.5129, 0, 0.2537], ["N", "4b", 0.1619, 0.1978, 0.9972], ["N", "4b", 0.2025, 0.3567, 0.7342], ["N", "4b", 0.3157, 0.1661, 0.4969], ["N", "4b", 0.4138, 0.3578, 0.2673]], "relaxed_in": "r²SCAN", "starting_structure": "a calculated one from the Alexandria database"}, "ground_state": {"method": "r²SCAN", "program": "dft", "energy_above_hull_meV_per_atom": 38, "band_gap_eV": 0.81, "magnetic_order": "ferrimagnetic", "kind_of_order_is_decided_in_this_method": false}, "notes_on_the_results": {"notes": ["Both edges belong to the spin of the negative moments.", "The remaining notes are on the crystal's structure and ground state.", "Learned potentials relaxed some other structures of this formula and put them higher, and DFT didn't calculate them, so one may still be lower.", "The magnetic order is undecided, since the lowest states are too close to rank with confidence. Its opposed Fe moments are equal, as in an antiferromagnet, and it counts as ferrimagnetic only because no symmetry relates their sites.", "The gap depends on the order: in r²SCAN and on the same k-points, another state, with a net moment of 4.0 μB per formula unit, has a gap that is 0.06 eV narrower."]}, "run_times": {"this_property": ["HSE06 single point with band energies (23 atoms, 24 k-points, bands at 2 k-points, spin-polarised): 2.4 min on 16 vCPUs (AMD EPYC)."]}}